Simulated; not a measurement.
{"formula": "Ba7Ti2Ta4O21", "space_group": "R-3m", "property": "electronic permittivity and Born charges", "method": {"name": "HSE06 perturbation theory, with the ions held, on the structure from r²SCAN", "program": "dft", "known_error": "In our tests of HSE06 on 19 crystals without moments, the electronic permittivity was typically 2% from the measured one, and at worst 35% too low."}, "notes": ["The indices and the reflectance, at normal incidence, hold well below the gap and above the vibrations, and the polarisability is by Clausius and Mossotti's relation. A single permittivity is a mean over directions, and the single index and the reflectance follow from the mean electronic permittivity. The principal indices are listed lowest first, and the birefringence is their spread.", "Tensors have x along a and y in the plane of a and b, and a Born tensor is that of the atom at its site's listed position, with a row for each direction of the field. An element's sites are numbered in the structure's order.", "The structure's stability wasn't tested in HSE06.", "The values leave out spin–orbit coupling.", "The remaining notes are on the crystal's structure and ground state.", "In a wide-gap oxide of Ti, V, Nb, Ta, Mo or W, the gap in r²SCAN is typically 0 to 15% below the measured edge of absorption, by our tests."], "values": {"electronic_permittivity": 4.32, "refractive_index": 2.08, "principal_refractive_indices": [1.999, 2.116, 2.116], "birefringence": 0.117, "reflectance_below_the_gap": 0.123, "electronic_polarisability_Å3_per_formula_unit": 59.8, "electronic_permittivity_tensor": [[4.48, 0, 0], [0, 4.48, 0], [0, 0, 4.0]], "born_charges_e": [{"site": "Ba1", "mean": 2.67, "tensor": [[2.9, 0, 0], [0, 2.9, 0], [0, 0, 2.21]]}, {"site": "Ba2", "mean": 3.08, "tensor": [[2.89, 0, 0], [0, 2.89, 0], [0, 0, 3.45]]}, {"site": "Ba3", "mean": 2.78, "tensor": [[2.84, 0, 0], [0, 2.84, 0], [0, 0, 2.66]]}, {"site": "Ba4", "mean": 2.72, "tensor": [[2.84, 0, 0], [0, 2.84, 0], [0, 0, 2.46]]}, {"site": "Ti", "mean": 5.46, "tensor": [[6.04, 0, 0], [0, 6.04, 0], [0, 0, 4.28]]}, {"site": "Ta1", "mean": 6.78, "tensor": [[7.18, 0, 0], [0, 7.18, 0], [0, 0, 5.96]]}, {"site": "Ta2", "mean": 5.83, "tensor": [[6.34, 0, 0], [0, 6.34, 0], [0, 0, 4.82]]}, {"site": "O1", "mean": -2.89, "tensor": [[-1.94, 0, 0], [0, -4.04, -1.58], [0, -1.37, -2.7]]}, {"site": "O2", "mean": -2.74, "tensor": [[-3.56, 1.03, -1.19], [1.03, -2.37, 0.68], [-0.86, 0.5, -2.28]]}, {"site": "O3", "mean": -2.42, "tensor": [[-2.95, 0.72, -0.62], [0.72, -2.12, 0.36], [-0.66, 0.38, -2.18]]}, {"site": "O4", "mean": -2.72, "tensor": [[-3.36, 0.86, -1.13], [0.86, -2.37, 0.65], [-1.01, 0.58, -2.43]]}]}, "structure": {"cell": {"a": 5.767, "c": 49.67}, "sites": [["Ba", "3a", 0, 0, 0], ["Ba", "6c", 0, 0, 0.1503], ["Ba", "6c", 0, 0, 0.2357], ["Ba", "6c", 0, 0, 0.3818], ["Ti", "6c", 0, 0, 0.0747], ["Ta", "6c", 0, 0, 0.3081], ["Ta", "6c", 0, 0, 0.4553], ["O", "9e", 0.5, 0, 0], ["O", "18h", 0.1634, 0.8366, 0.0924], ["O", "18h", 0.1637, 0.8363, 0.4726], ["O", "18h", 0.1643, 0.8357, 0.7127]], "relaxed_in": "r²SCAN", "starting_structure": "a guess, made by putting other elements into another crystal's structure, and relaxing or resizing it with learned potentials"}, "ground_state": {"method": "r²SCAN", "program": "dft", "energy_above_hull_meV_per_atom": 2, "magnetic_order": "none"}, "run_times": {"this_property": ["HSE06 single point (34 atoms, 16 k-points): 23 s on 16 vCPUs (AMD EPYC).", "HSE06 DFPT permittivity and Born charges with their ground state (34 atoms, 16 k-points, further k-points of its own for the field's response): 76 s on 32 vCPUs (AMD EPYC).", "Together these used 47 vCPU-minutes."]}}